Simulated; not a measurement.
{"material": "amorphous Ge₅Se₅₈Te₃₇", "family": "infrared chalcogenide glasses", "design": {"base": "Se", "second": "Te", "second_percent": 37, "third": "Ge", "third_percent": 5, "fourth": null, "fourth_percent": 0}, "nominal_atomic_percent": {"Ge": 5.0, "Se": 58.0, "Te": 37.0}, "method": "One cell of this glass. A learned potential (a NEP) made a melt of about 100 atoms at 1400 K. The DFT code then cooled it on r²SCAN+rVV10's own forces, from 1200 to 300 K at 14 K/ps under 0.3 GPa, at Γ, with large-core PAW datasets, a cutoff of 300 eV, a smearing of 0.15 eV, steps of 10 fs and a loose convergence of the electrons. It then relaxed the atoms and the volume at 0 K, with its usual datasets. One cell's values scatter about the glass's. The load was chosen to bring six trial glasses near their measured densities when a learned potential cooled them. So fast a quench leaves more disorder than a real glass has, and the composition may really crystallise or unmix. The DFT code calculated the cells in r²SCAN+rVV10 at Γ, without spin. A cell counts as relaxed if no force is over 0.15 eV/Å. A learned potential proposes how the ions follow a strain or a field, and directions in which it slides are pinned. That can leave one cell's modulus a fifth too high. The moduli are Voigt's averages, an upper bound. Neighbours are counted within 0.4 Å of the sum of their covalent radii but not across four-membered rings, and their means are over the atoms. The mean bond length averages each kind of bond's median. The formation energy is from the elements' crystals, in the same build and at the same cutoff but on their own k-meshes, with no correction. The electrons' responses are plain r²SCAN's. ε∞ and the Born charges are by perturbation theory, on a shifted 2×2×2 mesh. The spectrum is the DFT code's, of independent electrons on a 2×2×2 mesh, with the empty bands raised by HSE06's shift. Tauc's line is fitted where α is 100,000 to 400,000 per cm. The index is at 1550 nm, from that spectrum alone. The index leaves out the defects' absorption, below the Tauc gap or under 0.25 eV in r²SCAN. From that cut up to the foot of the range of Tauc's fit, or to 0.2 eV above the cut if that is higher, ε₂ is capped by a curve of Tauc's form, (1 − cut/E)², which is scaled to meet the spectrum there, so that ε₂ falls to zero with no step. That shape is a choice. The cut, and the share of ε₂ that the cap keeps, are the whole glass's. A nearly gapless cell's index can be a fifth from the others'. In plain r²SCAN this cell's gap is 1.04 eV at Γ, but 0.89 eV on the spectrum's mesh, so a gap at Γ overstates its band gap.", "check_against_measurements": "None of these values has been checked against measurements.", "atoms_in_the_cell": {"Ge": 5, "Se": 58, "Te": 37}, "density_g_per_cm3": 4.776, "youngs_modulus_gpa": null, "mean_coordination": 2.2, "mean_bond_length_angstrom": 2.524, "formation_energy_ev_per_atom": 0.048, "static_dielectric_constant": 15.393, "refractive_index": 3.145, "tauc_gap_ev": null, "bulk_modulus_gpa": null, "shear_modulus_gpa": null, "electronic_dielectric_constant": 9.769, "hse06_gap_between_levels_at_gamma_ev": 1.461, "failures": [], "structure_relaxed_by_dft": {"cubic_cell_side_angstrom": 14.978, "positions_angstrom": {"Ge": [[2.151, 6.061, 11.169], [12.423, 5.849, 2.215], [1.937, 2.561, 12.215], [0.688, 14.918, 10.112], [10.593, 1.666, 4.257]], "Se": [[3.37, 5.879, 4.682], [13.932, 5.428, 4.067], [6.662, 9.979, 6.971], [1.181, 10.182, 6.988], [11.374, 2.536, 2.219], [4.414, 6.528, 11.887], [10.829, 12.83, 13.061], [1.119, 12.648, 9.494], [10.138, 11.596, 1.791], [13.187, 6.958, 10.921], [4.716, 12.346, 12.237], [2.205, 3.875, 10.26], [11.672, 2.799, 6.06], [12.231, 11.453, 9.393], [12.938, 4.796, 0.183], [10.135, 6.841, 6.292], [4.516, 2.724, 2.786], [1.695, 7.553, 9.342], [12.201, 1.219, 9.858], [4.513, 9.377, 3.64], [5.069, 7.543, 2.224], [7.025, 14.105, 14.784], [14.04, 13.739, 6.809], [1.562, 10.766, 2.631], [1.288, 7.299, 1.413], [8.617, 11.257, 7.024], [0.21, 1.925, 1.627], [2.489, 1.112, 5.158], [8.225, 6.579, 7.778], [6.344, 12.251, 2.007], [11.424, 14.387, 4.095], [8.319, 6.405, 12.161], [9.223, 7.607, 1.909], [11.307, 13.158, 0.354], [2.683, 14.028, 2.032], [2.937, 4.425, 2.862], [3.144, 3.384, 14.026], [13.755, 9.602, 13.807], [11.39, 7.695, 9.476], [8.269, 1.514, 4.67], [13.648, 0.23, 11.437], [6.392, 10.727, 3.913], [12.811, 8.201, 1.988], [11.615, 5.936, 7.817], [5.06, 2.044, 9.462], [8.101, 13.556, 6.632], [1.773, 11.849, 13.785], [0.569, 6.438, 12.866], [6.571, 3.859, 2.324], [8.522, 14.751, 8.666], [14.662, 2.555, 13.062], [10.047, 5.535, 2.624], [1.294, 8.57, 3.397], [2.488, 0.335, 11.603], [5.351, 6.234, 9.69], [5.952, 4.168, 5.8], [11.977, 5.079, 11.68], [9.75, 14.857, 12.348]], "Te": [[0.634, 4.045, 0.053], [13.651, 3.193, 9.188], [7.213, 12.472, 12.735], [14.347, 11.365, 10.82], [11.486, 13.72, 6.54], [6.288, 4.974, 0.103], [14.214, 11.754, 2.322], [3.488, 10.991, 6.357], [3.441, 8.184, 0.304], [6.675, 4.055, 9.734], [6.568, 0.197, 10.304], [12.624, 9.556, 7.752], [5.246, 0.845, 14.211], [7.85, 2.919, 6.83], [8.011, 8.887, 12.779], [6.407, 6.775, 6.101], [4.701, 14.936, 5.692], [8.509, 13.192, 2.945], [8.08, 10.065, 10.356], [9.267, 2.324, 0.591], [1.21, 0.098, 0.197], [10.414, 5.832, 13.52], [4.106, 13.311, 7.786], [14.316, 12.038, 14.458], [14.141, 11.322, 5.813], [0.528, 1.523, 8.0], [5.429, 9.831, 9.424], [1.373, 9.259, 13.025], [10.929, 1.822, 13.435], [12.058, 8.646, 4.366], [6.966, 2.859, 13.397], [13.868, 3.003, 4.782], [2.66, 4.596, 6.779], [4.393, 9.756, 12.257], [0.501, 6.041, 7.66], [1.121, 14.223, 4.051], [9.329, 9.249, 3.875]]}}, "notes_on_the_results": {"why_null": "Values of tauc_gap_ev that aren't known to be sound are left out. Values of youngs_modulus_gpa, bulk_modulus_gpa and shear_modulus_gpa that aren't known to be sound are left out."}, "run_times": ["melt and quench on a learned NEP in LAMMPS, and an anneal on PET-MAD-S 1.6, of which only 4 hot melts are used here, 6 runs (100 atoms): 928 to 1,605 s each on 4 vCPUs (AMD EPYC).", "r²SCAN+rVV10 dynamics in the DFT code, for one of a quench's four stages, 16 runs (100 atoms): 182 to 308 s each on one H100.", "r²SCAN+rVV10 relaxation, 4 runs (100 atoms): 319 to 500 s each on 8 vCPUs (Intel Xeon).", "r²SCAN optical spectrum and HSE06 levels in the DFT code, 4 runs (100 atoms): 138 to 375 s each on 16 vCPUs (AMD EPYC, Intel Xeon).", "r²SCAN+rVV10 elastic constants in the DFT code, with the ions' moves proposed by the learned potential PET-MAD-S 1.6, 4 runs (100 atoms): 266 to 748 s each on 16 vCPUs (AMD EPYC, Intel Xeon).", "r²SCAN response to a field in the DFT code, 3 runs (100 atoms): 23 to 26 s each on one H100.", "r²SCAN+rVV10 force constants in the DFT code, along moves proposed by the learned potential PET-MAD-S 1.6, 3 runs (100 atoms): 201 to 493 s each on 16 vCPUs (AMD EPYC, Intel Xeon)."]}